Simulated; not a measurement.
{"formula": "MnNi2Zn2", "space_group": "C2/m", "property": "orbital make-up of the electronic states", "method": {"name": "r²SCAN, with Löwdin's projections of the states", "program": "our DFT code", "known_error": "In our tests on 61 crystals, our DFT code and VASP agreed within 0.05 eV on a centre and 1 point on a share nine times in ten, but another choice of orbitals often changes a share by 10 to 60% of itself, and typically moves a centre by 0.1 eV, or by 0.3 for an early metal's d and 0.7 for a metal's p."}, "notes": ["Our DFT code projects the states on free atoms' orbitals, made orthogonal by Löwdin's method, and our own script averages over energy, so counts and shares are approximate.", "A shell's centre is the mean energy of the middle 80% of its filled states, over all its element's atoms, and its marks are the means around their 10% and 90% points. Its count includes its share of the bonds, so a formally empty shell has one too.", "In our tests against measurement (in arXiv:1505.05245 and arXiv:2007.11150), r²SCAN put the d states of Zn and Cd 1.6 to 3.2 eV too high.", "Energies are from the Fermi level, and states are counted down to −12 eV, or −17 for Zn 3d. A shell may have gaps between its marks, so its centre is a mean and needn't be a level. Weight in a distant band can pull a mark far out, and the centre too.", "Densities of states are of both spins, and are converged to about 5%, except beside narrow peaks and in dips. Those at the Fermi level are averaged over about 0.1 eV, so beside a steep edge they take in its tail.", "The rest of the states lies in shells that aren't named, such as most elements' outer s, or in no orbital, as between the atoms. Most metals' empty p shells aren't projected on, so their neighbours' counts and shares take in part of that weight.", "The remaining notes are on the crystal's structure and ground state.", "r²SCAN can give a metal moments that are too large, or that the real one lacks, and can choose the wrong order."], "structure": {"cell": {"a": 7.833, "b": 3.718, "c": 5.516, "beta": 130.89}, "sites": [["Mn", "2a", 0, 0, 0], ["Ni", "4i", 0.4054, 0, 0.203], ["Zn", "4i", 0.1996, 0, 0.6131]], "relaxed_in": "r²SCAN", "starting_structure": "a calculated one from the Alexandria database"}, "values": {"filled_shells": {"Mn 3d": {"electrons_per_atom": 5.7, "centre_eV": -2.86, "lower_mark_eV": -4.6, "upper_mark_eV": -1.0}, "Ni 3d": {"electrons_per_atom": 9.0, "centre_eV": -1.82, "lower_mark_eV": -3.4, "upper_mark_eV": -0.8}, "Zn 3d": {"electrons_per_atom": 10.0, "centre_eV": -7.56, "lower_mark_eV": -8.0, "upper_mark_eV": -7.0}}, "states_at_the_fermi_level_per_eV_per_atom": 0.4, "mean_states_per_eV_per_atom_in_ranges_from_the_fermi_level": {"−1.5 to 0 eV": 1.21, "−0.3 to 0 eV": 0.48, "0 to 0.3 eV": 0.35, "0 to 1.5 eV": 0.42}, "shares_at_the_fermi_level_percent": {"Ni 3d": 48, "Mn 3d": 15, "Zn 3d": 1, "the rest": 36}, "states_at_the_fermi_level_per_eV_per_atom_of_its_element": {"Mn 3d": 0.3, "Ni 3d": 0.49, "Zn 3d": 0.009}}, "ground_state": {"method": "r²SCAN", "program": "our DFT code", "energy_above_hull_meV_per_atom": 48, "magnetic_order": "ferromagnetic"}, "notes_on_the_results": {"notes": ["Within 1.5 eV of the Fermi level the density of states, per eV and atom and averaged over about 0.1 eV, is highest (2.11) at −1.45 eV. It stays above half of that from −2.58 to −0.88 eV, which reaches beyond those 1.5 eV. Within 1.5 eV of the Fermi level it is lowest (0.30) at +0.60 eV."]}, "run_times": {"this_property": ["Our DFT code, r²SCAN single point with density of states (5 atoms, 11×11×11 k-mesh, 21×21×21 k-mesh for the density of states, spin-polarised): 80 s on 16 vCPUs (AMD EPYC)."]}}